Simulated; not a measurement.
{"step": "Al(CH3)Cl* → Al(CH3)* + Cl*", "face": "η₂-CuAl(001)", "about": "Part of a network of reactions for the thermal atomic layer deposition of CuAl on itself. The slab was cut from the crystal at rev-vdW-DF2's lattice (a = 12.064, b = 4.085, c = 6.914 Å), and is 11.3 Å thick, with its lowest 70% of atoms held and Al and Cu outermost. That cell is monoclinic, with β = 124.9°. In rev-vdW-DF2 it had the lowest surface energy of 43 endings of 6 low-index faces that aren't polar, each in its smallest cell, at chemical potentials midway between those of the film's equilibria with its two neighbouring solids. In rev-vdW-DF2's tests of this slab with Cl, CO and an adatom, a finer k-mesh than the energies' moved an energy of adsorption by up to 0.02 eV (1.6%), a wider cell (where the site was the same) by 0.01 eV (1.1%), and more held layers by 0.05 eV (3.6%), where the percentages are of those energies' mean size. The film is taken to be this form of the crystal, though it may grow in another, or be amorphous.", "method": "Plane-wave PAW DFT in our DFT code. rev-vdW-DF2 made the structures and vibrations, from starts that learned potentials proposed, and r²SCAN+rVV10, optB88-vdW and RPBE are single points on those structures. optB88-vdW is close kin to rev-vdW-DF2, so their agreement shows little, and RPBE has no dispersion, so it binds large fragments too weakly. A star marks what is adsorbed. Each fragment is alone in its cell on a clean face, where a film that grows is crowded and rough. Energies are electronic, with no zero-point energy unless they say so. The slab is Al60Cu55, with its lowest 80 atoms held, in a cell of 1.23 nm² by 30 Å, with a dipole correction. Its k-mesh is 2×2 shifted for structures and 3×3 shifted for energies, which are extrapolated from a Gaussian smearing of 0.2 eV. Each energy had a search for lower electronic states. rev-vdW-DF2's also tested for a magnet, and the other methods have spin only where it found one. Wavenumbers are with the slab held still, so by the reduced mass the stretch of a bond to one of its atoms is too low, by up to about half where that atom is much the lighter. Reactants and products are each at their lowest found, and apart, from runs that aren't among those timed here. Atoms count as bonded within 1.22 times the sum of their covalent radii plus 0.1 Å, and hollows of different stacking aren't told apart.", "search": "The learned potential PET-MAD began 18 scans and 40 guesses with the bonds half made, and refined the lowest, which it also tried at 24 other places. Another learned potential climbed from 32 copies of the lowest tops. DFT tried 4 of the lowest paths, and a lower one may exist. Moves between sites and conformers are taken to be faster than the step. One calculator jumped between all these structures, which is the likely cause of any warning on its trajectory's energy.", "known_errors": ["Against 15 barriers of small molecules on Ru, Rh, Ir and NiAl, derived from measurements (three are those of functionals that match molecular beams, one of them RPBE), the mean absolute error was 0.41 eV (46% of the mean size) in rev-vdW-DF2, 0.50 (55%) in r²SCAN+rVV10, 0.35 (39%) in optB88-vdW and 0.16 (18%) in RPBE. On average rev-vdW-DF2 put the 7 from the gas 0.56 eV (77%) too low, the 5 splittings on the surface 0.29 eV (31%) too low and the 3 recombinations 0.28 eV (22%) too high. In rev-vdW-DF2, 29 differences between them of over 0.2 eV (0.87 on average) were 58% off, and 86% had the right sign. So rev-vdW-DF2 missed our pass mark (0.2 eV and 25%, with differences under 50% off and 85% right in sign). RPBE met it. Trends between faces are barely tested. No measured case had a halogen, a precursor or a large ligand, or was on Mo or a silicide.", "In all 26 whole reactions that were checked against tabulated enthalpies (of metal halides, carbonyls and RuO₄), all four methods put the way from the gaseous precursor to the film too far uphill, by a mean 1.6 to 1.9 eV a molecule (47% to 57% of the mean size). Their spread doesn't show this error, and how it's shared among the steps is unknown.", "A random 162 steps were searched again on PET-MAD alone, about three times as hard and from another seed. In rev-vdW-DF2 its top was over 0.1 eV lower (about 14% of a typical barrier) in 24, and that much higher in 11. Only 10 of the lower ones were converged saddles that lead to the products, and those were at most 0.5 eV lower.", "As a test of the program alone, VASP made r²SCAN+rVV10 single points on the same structures for 1099 steps of smaller fragments without spin. Its barriers differed from our DFT code's by a mean 0.004 eV (0.6% of their mean size), and by at most 0.03."], "outcome": "The top is a saddle that was converged on DFT's forces, with a negative curvature along its mode. DFT relaxations from its two sides gave the structures before and after it. Those could stop at 0.05 eV/Å, so either may be a shelf and no true minimum.", "top_above_the_reactants_eV": {"rev-vdW-DF2": 0.53, "r²SCAN+rVV10": 0.64, "optB88-vdW": 0.52, "RPBE": 0.53, "range": "0.12 eV, 22% of their mean size (0.12 eV without RPBE)"}, "reaction_energy_eV": {"rev-vdW-DF2": 0.11, "r²SCAN+rVV10": 0.24, "optB88-vdW": 0.06, "RPBE": -0.05, "range": "0.29 eV, 252% of their mean size (0.18 eV without RPBE)", "signs": "differ, but only by RPBE's"}, "rates": {"about": "By transition-state theory, at kT/h over the highest in free energy of the top and the two sides, with no tunnelling, diffusion or count of equivalent paths. Where two fragments meet, a constant is per site, and is to be multiplied by both coverages. The adsorbate's atoms vibrate harmonically on a rigid slab, with imaginary modes and those under 50 cm⁻¹ raised to that, which understates the entropy of what is loosely bound.", "°C": [200, 300, 400], "forward": {"rev-vdW-DF2_zero_point_change_to_the_top_eV": -0.02, "rev-vdW-DF2_prefactor_over_the_top_at_300_°C_per_s": "4.5e+12", "log10_rate_constant_per_s": {"rev-vdW-DF2": [7.2, 8.1, 8.8], "r²SCAN+rVV10": [5.9, 7.1, 8.0], "optB88-vdW": [7.2, 8.2, 8.9], "RPBE": [7.2, 8.2, 8.8], "range": [1.3, 1.1, 0.9], "range_without_RPBE": [1.3, 1.1, 0.9]}}, "backward": {"rev-vdW-DF2_zero_point_change_to_the_top_eV": 0.0, "rev-vdW-DF2_prefactor_over_the_top_at_300_°C_per_s": "1.0e+12", "log10_rate_constant_per_s": {"rev-vdW-DF2": [7.5, 8.3, 8.9], "r²SCAN+rVV10": [7.7, 8.5, 9.0], "optB88-vdW": [7.1, 7.9, 8.6], "RPBE": [5.9, 7.0, 7.7], "range": [1.8, 1.5, 1.3], "range_without_RPBE": [0.6, 0.6, 0.4]}}}, "in_rev-vdW-DF2": {"apart": {"Al(CH3)Cl*": "Al to 2 Al and 1 Cu; Cl to 1 Al", "Al(CH3)*": "Al to 3 Al and 1 Cu", "Cl*": "Cl to 1 Al"}, "along_the_path": {"before": {"eV_against_the_top_on_the_structures_mesh": -0.32, "parting_Al1–Cl6_Å": 2.36, "bonded": "Al to 3 Al and 1 Cu; Cl to 1 Al"}, "top": {"eV_against_the_top_on_the_structures_mesh": 0.0, "parting_Al1–Cl6_Å": 3.13, "bonded": "Al to 3 Al and 2 Cu; Cl to 1 Al"}, "after": {"eV_against_the_top_on_the_structures_mesh": -0.33, "parting_Al1–Cl6_Å": 4.42, "bonded": "Al to 3 Al and 2 Cu; Cl to 1 Al"}}, "at_the_top": {"bonds_to_the_slab_Å": {"Al1–Al(s)": [2.6, 2.71, 2.87], "Al1–Cu(s)": [2.73, 2.76], "Cl6–Al(s)": [2.3]}, "own_bonds_Å": {"Al1–C2": 1.98, "C2–H3": 1.1, "C2–H4": 1.1, "C2–H5": 1.1}, "bader_charge_e": "not given, as its basins were doubtful", "work_function_eV": {"clean": 4.09, "with_it": 4.45}, "d_band_centre_of_the_bonded_atoms_when_clean_eV": -3.59, "largest_move_of_a_slab_atom_Å": 0.43, "wavenumbers_cm-1": "64i 33 84 85 108 130 151 184 230 599 629 636 1147 1391 1395 2935 3014 3029", "structure_Å": "Al1 0.00 0.00 1.62; C2 -0.38 -0.32 3.54; H3 -1.16 0.39 3.88; H4 -0.75 -1.34 3.71; H5 0.52 -0.16 4.14; Cl6 2.83 -1.26 2.07; Cu(s) 0.13 -0.19 -1.12; Al(s) 1.26 1.78 0.20; Cu(s) -0.96 -2.04 0.08; Al(s) -2.18 0.19 0.03; Al(s) 1.63 -1.90 0.22"}}, "run_times": ["a search for a fragment's poses with the learned potential PET-MAD (121 atoms): 895 s on 16 vCPUs (Intel Xeon).", "a search for a step's saddles with the learned potential PET-MAD (121 atoms): 981 s on 16 vCPUs (Intel Xeon).", "rev-vdW-DF2 search for a saddle and its ends in our DFT code, with the learned potential PET-MAD choosing the steps, 2 runs (121 atoms): 1,615 to 1,628 s each on 16 vCPUs (AMD EPYC, Intel Xeon).", "rev-vdW-DF2 relaxation of a slab in our DFT code (115 atoms): 109 s on 16 vCPUs (Intel Xeon).", "rev-vdW-DF2 single point on a slab in our DFT code, with a search for lower electronic states, 3 runs (115 to 121 atoms): 36 to 615 s each on 16 vCPUs (AMD EPYC, Intel Xeon).", "r²SCAN+rVV10 single point on a slab in our DFT code, with a search for lower electronic states, 2 runs (115 to 121 atoms): 228 to 416 s each on 16 vCPUs (AMD EPYC).", "optB88-vdW single point on a slab in our DFT code, with a search for lower electronic states, 2 runs (115 to 121 atoms): 108 to 135 s each on 16 vCPUs (AMD EPYC, Intel Xeon).", "RPBE single point on a slab in our DFT code, with a search for lower electronic states, 2 runs (115 to 121 atoms): 85 to 132 s each on 16 vCPUs (AMD EPYC, Intel Xeon).", "searches for saddles and their ends with a learned potential, and not DFT (121 atoms): 37 s on one shared H100.", "rev-vdW-DF2 force constants of an adsorbate by finite differences in our DFT code (121 atoms): 807 s on 16 vCPUs (AMD EPYC)."]}